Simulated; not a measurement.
{"formula": "CaLa4Al2", "space_group": "R-3m", "property": "electric field gradients and quadrupole couplings", "method": {"name": "r²SCAN", "program": "dft", "known_error": "In our tests on 74 crystals, 83 quadrupole couplings of various elements lay typically 10% from the measured ones, and within 25% four times in five, though small ones can be far off."}, "notes": ["The gradients are for atoms at rest. Vzz is the tensor's principal value of largest size. A coupling is the size of eQVzz/h, for the isotope's tabulated quadrupole moment Q (Stone, IAEA, INDC(NDS)-0833, 2021). A site's number counts its element's sites in the structure's order."], "caution": "Some of these results are doubtful; see the notes after them.", "structure": {"cell": {"a": 5.443, "c": 26.032}, "sites": [["Ca", "3a", 0, 0, 0], ["La", "6c", 0, 0, 0.1444], ["La", "6c", 0, 0, 0.3976], ["Al", "6c", 0, 0, 0.2674]], "relaxed_in": "r²SCAN", "starting_structure": "a calculated one from the Alexandria database"}, "values": {"sites": {"Ca": {"Vzz_1e21_V_per_m2": -0.16, "asymmetry": 0.0, "isotope": "43Ca", "quadrupole_coupling_size_MHz": 0.162, "highest_NQR_line_MHz": 0.035}, "La1": {"Vzz_1e21_V_per_m2": -16.3, "asymmetry": 0.0, "isotope": "139La", "quadrupole_coupling_size_MHz": 81.3, "highest_NQR_line_MHz": 17.4}, "La2": {"Vzz_1e21_V_per_m2": -6.38, "asymmetry": 0.0, "isotope": "139La", "quadrupole_coupling_size_MHz": 31.8, "highest_NQR_line_MHz": 6.81}, "Al": {"Vzz_1e21_V_per_m2": -0.16, "asymmetry": 0.0, "Vzz_axis": "along c (towards a neighbouring La)", "isotope": "27Al", "quadrupole_coupling_size_MHz": 0.566, "highest_NQR_line_MHz": 0.17}}}, "ground_state": {"method": "r²SCAN", "program": "dft", "energy_above_hull_meV_per_atom": 67, "magnetic_order": "none"}, "notes_on_the_results": {"notes": ["By Löwdin's projections, Al's p orbital along the axis of Vzz holds 0.82 electrons, and the two across it 0.82 each on average. These counts move charge from anions to cations, so they compare only between sites with like neighbours, and to about 0.03 electron. In our tests an imbalance of under 0.2 electron followed the gradient poorly.", "At Ca, La1 and La2, a coarser mesh of k-points may change the gradient by up to a quarter, or by 0.04 × 10²¹ V/m² where it is small."]}, "run_times": {"this_property": ["r²SCAN single point with electric field gradients (7 atoms, 2,048 k-points): 7 s on 16 vCPUs (AMD EPYC).", "r²SCAN single point with electric field gradients (7 atoms, 864 k-points): 20 s on 4 vCPUs (AMD EPYC).", "r²SCAN single point (7 atoms, 500 k-points): 18 s on 4 vCPUs (AMD EPYC).", "Together these used 4.4 vCPU-minutes."]}}